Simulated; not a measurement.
{"step": "IrCl(CO)3* + AlI2* → Ir(CO)3* + AlClI2*", "face": "IrAl(110)", "about": "Part of a network of reactions for the thermal atomic layer deposition of IrAl on itself. The slab was cut from the crystal at rev-vdW-DF2's lattice (a = 3.006 Å), and is 6.5 Å thick, with its lowest 50% of atoms held and Al and Ir outermost. In rev-vdW-DF2 it had the lowest surface energy, by only 1 to 3%, of 8 endings of 5 low-index faces that aren't polar, each in its smallest cell, at chemical potentials midway between those of the film's equilibria with its two neighbouring solids. In rev-vdW-DF2's tests of this slab with Cl, CO and an adatom, a finer k-mesh than the energies' moved an energy of adsorption by up to 0.04 eV (2.2%), a wider cell (where the site was the same) by 0.02 eV (1.0%), and more held layers by 0.08 eV (4.1%), where the percentages are of those energies' mean size.", "method": "Plane-wave PAW DFT in our DFT code. rev-vdW-DF2 made the structures and vibrations, from starts that learned potentials proposed, and r²SCAN+rVV10, optB88-vdW and RPBE are single points on those structures. optB88-vdW is close kin to rev-vdW-DF2, so their agreement shows little, and RPBE has no dispersion, so it binds large fragments too weakly. A star marks what is adsorbed. Each fragment is alone in its cell on a clean face, where a film that grows is crowded and rough. Energies are electronic, with no zero-point energy unless they say so. The slab is Al56Ir56, with its lowest 56 atoms held, in a cell of 1.79 nm² by 25 Å, with a dipole correction. Its k-mesh is 2×2 shifted for structures and 2×2 shifted for energies, which are extrapolated from a Gaussian smearing of 0.2 eV. Each energy had a search for lower electronic states. rev-vdW-DF2's also tested for a magnet, and the other methods have spin only where it found one. Wavenumbers are with the slab held still, so by the reduced mass the stretch of a bond to one of its atoms is too low, by up to about half where that atom is much the lighter. Reactants and products are each at their lowest found, and apart, from runs that aren't among those timed here. For a metal complex that any cycle doses, a whole silane, H2, O2, O3 and N2O, that is only among the forms in which it lands from the gas. Atoms count as bonded within 1.22 times the sum of their covalent radii plus 0.1 Å, and hollows of different stacking aren't told apart.", "search": "The learned potential PET-MAD began 18 scans and 40 guesses with the bonds half made, and refined the lowest, which it also tried at 24 other places. Another learned potential climbed from 32 copies of the lowest tops. DFT tried 3 of the lowest paths, and a lower one may exist. Moves between sites and conformers are taken to be faster than the step. One calculator jumped between all these structures, which is the likely cause of any warning on its trajectory's energy.", "known_errors": ["Against 15 barriers of small molecules on Ru, Rh, Ir and NiAl, derived from measurements (three are those of functionals that match molecular beams, one of them RPBE), the mean absolute error was 0.41 eV (46% of the mean size) in rev-vdW-DF2, 0.50 (55%) in r²SCAN+rVV10, 0.35 (39%) in optB88-vdW and 0.16 (18%) in RPBE. On average rev-vdW-DF2 put the 7 from the gas 0.56 eV (77%) too low, the 5 splittings on the surface 0.29 eV (31%) too low and the 3 recombinations 0.28 eV (22%) too high. In rev-vdW-DF2, 29 differences between them of over 0.2 eV (0.87 on average) were 58% off, and 86% had the right sign. So rev-vdW-DF2 missed our pass mark (0.2 eV and 25%, with differences under 50% off and 85% right in sign). RPBE met it. Trends between faces are barely tested. No measured case had a halogen, a precursor or a large ligand, or was on Mo or a silicide.", "In all 26 whole reactions that were checked against tabulated enthalpies (of metal halides, carbonyls and RuO₄), all four methods put the way from the gaseous precursor to the film too far uphill, by a mean 1.6 to 1.9 eV a molecule (47% to 57% of the mean size). Their spread doesn't show this error, and how it's shared among the steps is unknown.", "A random 162 steps were searched again on PET-MAD alone, about three times as hard and from another seed. In rev-vdW-DF2 its top was over 0.1 eV lower (about 14% of a typical barrier) in 24, and that much higher in 11. Only 10 of the lower ones were converged saddles that lead to the products, and those were at most 0.5 eV lower.", "As a test of the program alone, VASP made r²SCAN+rVV10 single points on the same structures for 1099 steps of smaller fragments without spin. Its barriers differed from our DFT code's by a mean 0.004 eV (0.6% of their mean size), and by at most 0.03."], "outcome": "On the lowest proposed path DFT couldn't converge this step's saddle, so the barrier is only an estimate, which may be too high or too low. The top is no stationary point: DFT relaxed it with its reacting coordinates held where PET-MAD's path was highest, and with springs on any other bond within the adsorbate that was about to part. ", "reaction_energy_eV": {"rev-vdW-DF2": -1.37, "r²SCAN+rVV10": -1.4, "optB88-vdW": -1.41, "RPBE": -1.5, "range": "0.13 eV, 9% of their mean size (0.04 eV without RPBE)", "signs": "agree"}, "in_rev-vdW-DF2": {"apart": {"IrCl(CO)3*": "Ir to 1 Al and 2 Ir; C to 1 Al and 1 Ir; O to 1 Al; C to 1 Ir; Cl to 1 Al and 1 Ir", "AlI2*": "Al to 2 Al and 1 Ir; I to 1 Ir", "AlClI2*": "Al to 1 Al and 1 Ir; I to 1 Ir; I to 1 Al and 1 Ir", "Ir(CO)3*": "Ir to 2 Al and 2 Ir; C to 1 Ir (×2)"}, "at_the_top": {"bonds_to_the_slab_Å": {"Ir1–Al(s)": [2.55], "Ir1–Ir(s)": [2.83, 2.83], "C2–Ir(s)": [2.04], "C4–Ir(s)": [2.05], "Cl8–Ir(s)": [2.59], "Cl8–Al(s)": [2.72], "Al9–Ir(s)": [2.37], "Al9–Al(s)": [2.95, 3.13], "I10–Ir(s)": [2.79], "I10–Al(s)": [3.09], "I11–Ir(s)": [2.81]}, "own_bonds_Å": {"Ir1–C2": 2.02, "C2–O3": 1.19, "Ir1–C4": 1.99, "C4–O5": 1.19, "Ir1–C6": 1.88, "C6–O7": 1.16, "Al9–I10": 2.82, "Al9–I11": 2.73}, "bader_charge_e": -0.62, "bader_charges_e": {"Ir1": 0.05, "C2": 0.77, "O3": -1.11, "C4": 0.76, "O5": -1.11, "C6": 0.94, "O7": -1.09, "Cl8": -0.6, "Al9": 1.58, "I10": -0.38, "I11": -0.42}, "work_function_eV": {"clean": 5.18, "with_it": 5.25}, "d_band_centre_of_the_bonded_atoms_when_clean_eV": -1.7, "largest_move_of_a_slab_atom_Å": 0.19, "structure_Å": "Ir1 0.00 0.00 2.09; C2 -2.02 0.08 1.98; O3 -2.86 0.24 2.81; C4 0.59 1.89 1.96; O5 0.77 2.76 2.77; C6 0.43 -0.41 3.87; O7 0.72 -0.70 4.95; Cl8 -0.29 -2.96 2.10; Al9 -2.41 -4.89 2.03; I10 -4.31 -2.85 2.45; I11 -4.08 -6.96 2.68; Al(s) 0.73 -1.02 -0.13; Ir(s) 0.67 1.70 -0.08; Ir(s) -1.86 -0.08 -0.05; Al(s) -1.82 -2.69 -0.12; Ir(s) 0.66 -3.69 -0.19; Al(s) -4.31 -4.46 -0.19; Ir(s) -1.81 -5.31 -0.23; Ir(s) -4.34 -1.84 -0.15; Ir(s) -4.28 -7.06 -0.12"}}, "notes": ["Whatever has over nine atoms other than H is in a wider cell than the rest. Each energy is taken against its own cell's clean slab.", "Another path has a saddle in rev-vdW-DF2, at +0.68 eV from this top.", "In rev-vdW-DF2, r²SCAN+rVV10, optB88-vdW the top lies below the reactants or the products, so the barrier is only the rise to the higher of those."], "run_times": ["a search for a fragment's poses with the learned potential PET-MAD (120 atoms): 2,217 s on 16 vCPUs (Intel Xeon).", "a search for a step's saddles with the learned potential PET-MAD (123 atoms): 1,317 s on 16 vCPUs (Intel Xeon).", "rev-vdW-DF2 search for a saddle and its ends in our DFT code, with the learned potential PET-MAD choosing the steps (123 atoms): 2,491 s on 16 vCPUs (AMD EPYC).", "rev-vdW-DF2 relaxation of a slab in our DFT code (112 atoms): 81 s on 16 vCPUs (AMD EPYC).", "rev-vdW-DF2 single point on a slab in our DFT code, with a search for lower electronic states, 3 runs (112 to 123 atoms): 57 to 543 s each on 16 vCPUs (AMD EPYC).", "r²SCAN+rVV10 single point on a slab in our DFT code, with a search for lower electronic states, 2 runs (112 to 123 atoms): 186 to 245 s each on 16 vCPUs (AMD EPYC).", "optB88-vdW single point on a slab in our DFT code, with a search for lower electronic states, 2 runs (112 to 123 atoms): 75 to 178 s each on 16 vCPUs (AMD EPYC, Intel Xeon).", "RPBE single point on a slab in our DFT code, with a search for lower electronic states, 2 runs (112 to 123 atoms): 48 to 50 s each on 16 vCPUs (AMD EPYC).", "searches for saddles and their ends with a learned potential, and not DFT (123 atoms): 15 s on one shared H100.", "rev-vdW-DF2 force constants of an adsorbate by finite differences in our DFT code, 2 runs (123 atoms): 862 to 1,820 s each on 16 vCPUs (AMD EPYC)."]}